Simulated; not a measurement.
{"formula": "La4Ga2O", "space_group": "I4/mmm", "property": "electric field gradients and quadrupole couplings", "method": {"name": "r²SCAN", "program": "dft", "known_error": "In our tests on 74 crystals, 83 quadrupole couplings of various elements lay typically 10% from the measured ones, and within 25% four times in five, though small ones can be far off."}, "notes": ["The gradients are for atoms at rest. Vzz is the tensor's principal value of largest size. A coupling is the size of eQVzz/h, for the isotope's tabulated quadrupole moment Q (Stone, IAEA, INDC(NDS)-0833, 2021). A site's number counts its element's sites in the structure's order."], "caution": "Some of these results are doubtful; see the notes after them.", "values": {"sites": {"La1": {"Vzz_1e21_V_per_m2": -15.3, "asymmetry": 0.21, "isotope": "139La", "quadrupole_coupling_size_MHz": 76.1, "highest_NQR_line_MHz": 16.2}, "La2": {"Vzz_1e21_V_per_m2": 6.19, "asymmetry": 0.0, "isotope": "139La", "quadrupole_coupling_size_MHz": 30.9, "highest_NQR_line_MHz": 6.61}, "Ga": {"Vzz_1e21_V_per_m2": -2.37, "asymmetry": 0.0, "Vzz_axis": "along c (towards a neighbouring La)", "isotope": "69Ga", "quadrupole_coupling_size_MHz": 9.8, "highest_NQR_line_MHz": 4.9}, "O": {"Vzz_1e21_V_per_m2": 5.13, "asymmetry": 0.0, "isotope": "17O", "quadrupole_coupling_size_MHz": 3.18, "highest_NQR_line_MHz": 0.953}}}, "structure": {"cell": {"a": 4.863, "c": 16.47}, "sites": [["La", "4c", 0, 0.5, 0], ["La", "4e", 0, 0, 0.1803], ["Ga", "4e", 0, 0, 0.366], ["O", "2a", 0, 0, 0]], "relaxed_in": "r²SCAN", "starting_structure": "a calculated one from the Alexandria database"}, "ground_state": {"method": "r²SCAN", "program": "dft", "energy_above_hull_meV_per_atom": 71, "magnetic_order": "none"}, "notes_on_the_results": {"notes": ["By Löwdin's projections, Ga's p orbital along the axis of Vzz holds 0.83 electrons, and the two across it 0.85 each on average. These counts move charge from anions to cations, so they compare only between sites with like neighbours, and to about 0.03 electron. In our tests an imbalance of under 0.2 electron followed the gradient poorly.", "At La1, La2 and O, a coarser mesh of k-points may change the gradient by up to a quarter, or by 0.04 × 10²¹ V/m² where it is small."]}, "run_times": {"this_property": ["r²SCAN single point with electric field gradients (7 atoms, 2,304 k-points): 16 s on 16 vCPUs (AMD EPYC).", "r²SCAN single point with electric field gradients (7 atoms, 1,125 k-points): 21 s on 4 vCPUs (AMD EPYC).", "r²SCAN single point (7 atoms, 512 k-points): 22 s on 4 vCPUs (AMD EPYC).", "Together these used 7.1 vCPU-minutes."]}}